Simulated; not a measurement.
{"formula": "La3CuSiSe7", "space_group": "P6_3", "property": "point defect", "of": {"defect": "La on Cu's site"}, "method": {"name": "HSE06 supercell at one k-point, with the atoms held where r²SCAN+rVV10 left them after a search in PBEsol, and corrected for its size", "program": "VASP 6.6.1, with our DFT code for the band gap and the permittivities, and pydefect 0.10.1 for the correction"}, "notes": ["Charges from +2 to 0 were calculated, in a supercell of 48 atoms whose images lie 10.7 Å apart. There, at one mean-value k-point, away from Γ, VASP relaxed eleven defect structures with PBEsol, and then, with r²SCAN+rVV10, the best at each charge that the defect held. A relaxation stops, often at its first step in the second functional, once it is predicted to gain under 4 meV more in the first or 8 meV in the second, and that gain is counted. One that runs out of steps may have up to 50 meV left. The size correction (after Kumagai and Oba) uses a static permittivity of 14.6 to 15.7 by axis.", "VASP then ran HSE06 on four of the defect's structures and on the perfect cell, with the atoms held. Those are the states that were stable in r²SCAN or might become so, with any other spin that lay lowest in PBEsol but that neither of the two could hold, and the hybrid hasn't tested any other charge. The valence-band top is the perfect cell's highest level, moved by r²SCAN's step from its k-point to the true top, and the gap of 2.3 eV is HSE06's by our DFT code.", "Only the nearest neighbours are listed, so longer bonds may be left out.", "The remaining notes are on the crystal's structure and ground state.", "r²SCAN+rVV10 puts Cu's and Ag's filled d levels too high, so such a compound's gap is typically 0.6 to 1.1 eV too narrow, and can close."], "caution": "Some of these results are doubtful; see the notes after them.", "structure": {"cell": {"a": 10.713, "c": 6.099}, "sites": [["La", "6c", 0.1281, 0.3565, 0], ["Cu", "2a", 0, 0, 0.4748], ["Si", "2b", "1/3", "2/3", 0.5874], ["Se", "2b", "1/3", "2/3", 0.2191], ["Se", "6c", 0.0899, 0.2516, 0.4855], ["Se", "6c", 0.1079, 0.5837, 0.7292]], "relaxed_in": "r²SCAN+rVV10", "starting_structure": "a calculated one from the Materials Project"}, "values": {"host_band_gap_eV": 2.27, "stable_charges": null, "transition_levels": [{"charges": "+2/+1", "above_valence_band_eV": null, "below_conduction_band_eV": null}, {"charges": "+1/0", "above_valence_band_eV": null, "below_conduction_band_eV": null}]}, "ground_state": {"method": "r²SCAN+rVV10", "program": "our DFT code", "energy_above_hull_meV_per_atom": 0, "magnetic_order": "none"}, "notes_on_the_results": {"notes": ["The study in r²SCAN has these doubts. At a charge of +1 the electron settles on La, whose empty 4f levels r²SCAN puts too low, so that charge's energy and levels aren't settled. At a charge of 0 the electron settles on La, whose empty 4f levels r²SCAN puts too low, so that charge's energy and levels aren't settled. Whether a charge more negative than +1 is stable isn't known, since that turns on an energy that this method can't give. The hybrid ran only on its structures, so a level beside a charge of +1 and 0 isn't settled here either.", "As the Fermi level rises through the gap, the defect's charge seems to go from +2 to +1, then 0. (+2/+1) isn't settled: at a charge of +1, the study in r²SCAN, with self-interaction taken out, traps its electron, and the hybrid binds it less than that study does, and by under 0.6 eV if at all, on a structure from that study. (+1/0) isn't settled: at a charge of +1, the study in r²SCAN, with self-interaction taken out, traps its electron, and the hybrid binds it less than that study does, and by under 0.6 eV if at all, on a structure from that study. It isn't known whether the defect can turn negative.", "Counting from the valence-band top, the study from r²SCAN+rVV10's energies, in the same gap, has (+2/+1) at 1.88 eV; (+1/0) unsettled at 2.23 eV. That study's energy at a charge of +1 isn't plain r²SCAN's, whose self-interaction tends to spread a carrier. The trapped electron's energy is taken from its orbital, as calculated in the same structure without that carrier. Not all of that study's levels are settled.", "At a charge of +2, it has 6 Se at 2.83 to 3.04 Å and 1 Cu at 2.85 Å, where Cu had 3 Se at 2.37 Å and 1 Cu at 3.05 Å, and lies 1.1 Å off the site, and one Cu atom has moved 0.9 Å away from the defect's site.", "With self-interaction taken out, the study in r²SCAN traps an electron 0.39 eV from the conduction-band bottom, at a charge of +1. Methods can differ by half an eV or more on such a carrier, even on one structure.", "Where La has a partly filled d or f shell, its levels are less sure, since its structures and spins come from semilocal functionals, and a hybrid too can misplace such a shell. Much of the conduction-band bottom lies on La, whose 4f levels r²SCAN+rVV10 misplaces, so the defect's levels are less sure than usual.", "These further numbers aren't settled. A state at a charge of +1 isn't counted, since a carrier is bound less than in r²SCAN with its self-interaction taken out. If it is counted, then by HSE06's own states, at +2, +1 and 0, (+2/+1) lies 0.26 eV below the conduction-band bottom, and (+1/0) lies 0.03 eV inside the conduction band."], "on_the_method": {"known_error": "This sort of defect wasn't checked systematically, but donors' levels deeper than 0.1 eV were 0.3 eV from measured ones on average, and anion vacancies' 0.5 eV."}}, "run_times": {"this_property": ["Our DFT code, r²SCAN single point (24 atoms, 36 k-points): 43 s on 4 vCPUs (AMD EPYC).", "Our DFT code, r²SCAN single point (24 atoms, 96 k-points): 17 s on 16 vCPUs (AMD EPYC).", "Our DFT code, r²SCAN single point with band energies, 2 runs (24 atoms, 36 k-points): 35 s (bands at 37 k-points) and 36 s (bands at 27 k-points) on 16 vCPUs (AMD EPYC).", "Our DFT code, HSE06 single point with band energies (24 atoms, 36 k-points, bands at 3 k-points): 6.8 min on 32 vCPUs (AMD EPYC).", "Our DFT code, r²SCAN single point with band energies (24 atoms, 45 k-points, bands at 4 k-points): 44 s on 4 vCPUs (AMD EPYC).", "Our DFT code, r²SCAN DFPT Γ-point phonons, permittivity and Born charges with their ground state (24 atoms, 45 k-points, further k-points of its own for the field's response): 3.4 min on 16 vCPUs (AMD EPYC).", "pydefect, finite-size charge corrections, 13 runs: 2 to 5 s each on 4 vCPUs (AMD EPYC), summing to 35 s.", "Its runs, timed or not, include those on the perfect crystal, and the semilocal search for the defect's structures."]}}